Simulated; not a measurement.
{"step": "Si2H6* → SiH3SiH2* + H*", "covered_by": "Cl*, 14 in the cell, or 9.2 a nm²", "face": "TaSi₂(10-12)", "about": "Part of a network of reactions for the thermal atomic layer deposition of TaSi2 on itself. The slab was cut from the crystal at rev-vdW-DF2's lattice (a = 4.800, c = 6.586 Å), and is 7.6 Å thick, with its lowest 52% of atoms held and Si outermost. In rev-vdW-DF2 it had the lowest surface energy of 24 endings of 6 low-index faces that aren't polar, each in its smallest cell, at chemical potentials midway between those of the film's equilibria with its two neighbouring solids. In rev-vdW-DF2's tests of this slab with Cl, CO and an adatom, a finer k-mesh than the energies' moved an energy of adsorption by up to 0.009 eV (0.6%), a wider cell (where the site was the same) by 0.01 eV (0.7%), and more held layers by 0.06 eV (3.8%), where the percentages are of those energies' mean size.", "method": "Plane-wave PAW DFT in our DFT code. rev-vdW-DF2 made the structures and vibrations, from starts that learned potentials proposed, and r²SCAN+rVV10, optB88-vdW and RPBE are single points on those structures. optB88-vdW is close kin to rev-vdW-DF2, so their agreement shows little. RPBE has no dispersion, so it binds large fragments too weakly, to the slab and to each other. A star marks what is adsorbed. Energies are electronic, with no zero-point energy unless they say so. PET-MAD ran with D3 dispersion. The slab is Ta27Si60, with its lowest 45 atoms held, in a cell of 1.53 nm² by 27.5 Å, with a dipole correction. Its k-mesh is 2×2 shifted for structures and 3×3 shifted for energies, which are extrapolated from a Gaussian smearing of 0.2 eV. Each energy had a search for lower electronic states. rev-vdW-DF2's also tested for a magnet, and the other methods have spin only where it found one. In a bond or a structure the slab's atoms are marked (s) and the layer's (l), and z is from the slab's highest atom under the layer alone. Atoms count as bonded within 1.22 times the sum of their covalent radii plus 0.1 Å, and hollows of different stacking aren't told apart. Wavenumbers are with the slab held still, so by the reduced mass the stretch of a bond to one of its atoms is too low, by up to about half where that atom is much the lighter. The layer is held still too, so the stretch of a heavy atom's bond to one of its light atoms can be several times too low. The layer's copies are spectators, and whatever the equation names is added to them. Every structure has that same count, which stay whole on the slab but are arranged anew, and its energy is taken against the layer alone, as its own search arranged it, which needn't be the lowest way. What is added can squeeze the spectators into the rest of a small cell, which can cost more than on a wide face at this coverage. Only a metal atom that is added, bare or in a complex, may bond to spectators, and not if one of its ligands is their like. Any other bond to one counts as another species, and so as another step. Whether such a layer would form, or last at a process's temperature, isn't tested here. Each reactant and product is at its lowest found, in a cell of its own with the whole layer. But Si2H6* was sought by landing the free molecule, so a lower form may lie behind a barrier. A path may pass through such a form, and the values still count from the given one.", "the_layer_alone_in_rev-vdW-DF2": {"copies_by_their_bonds": {"Cl to 1 Si and 1 Ta": 8, "Cl to 1 Si": 6}, "it_rebuilds_the_face": "It moves atoms of the slab by up to about 1.4 Å."}, "search": "The learned potential PET-MAD began 18 scans and 40 guesses with the bonds half made, tried tops in 112 further arrangements of the spectators, and refined the lowest. DFT tried 4 of its lowest paths, and a lower one may exist. Moves between sites, of the spectators too, are taken to be faster than the step.", "known_errors": ["Against 15 barriers of small molecules on Ru, Rh, Ir and NiAl, derived from measurements (three are those of functionals that match molecular beams, one of them RPBE), the mean absolute error was 0.41 eV (46% of the mean size) in rev-vdW-DF2, 0.50 (55%) in r²SCAN+rVV10, 0.35 (39%) in optB88-vdW and 0.16 (18%) in RPBE. On average rev-vdW-DF2 put the 7 from the gas 0.56 eV (77%) too low, the 5 splittings on the surface 0.29 eV (31%) too low and the 3 recombinations 0.28 eV (22%) too high. In rev-vdW-DF2, 29 differences between them of over 0.2 eV (0.87 on average) were 58% off, and 86% had the right sign. So rev-vdW-DF2 missed our pass mark (0.2 eV and 25%, with differences under 50% off and 85% right in sign). RPBE met it. Trends between faces are barely tested. No measured case had a halogen, a precursor or a large ligand, or was on Mo or a silicide.", "That check is of clean faces. Among spectators only two values were checked, water's binding among O on Ru and CO's barrier to burning among O on Rh (with 0.44 of a layer, against the measured 0.5), and the mean absolute error was 0.18 eV (20% of the mean size) in rev-vdW-DF2, 0.33 (37%) in r²SCAN+rVV10, 0.18 (21%) in optB88-vdW and 0.27 (30%) in RPBE. These are too few for a pass.", "A lower arrangement may exist. A fragment that is no step's reactant has seldom had such a start.", "Of 161 random states and tops on covered faces, a search twice as long from another seed found one lower by over 0.1 eV for 29 (18%), by 1.12 eV at most, and only a higher one for 25. It found one for 1 of the 2 that had none.", "In 14 random cases with no spin in the narrower cells, VASP's r²SCAN+rVV10 gave the saddles' heights over their two ends within 0.008 eV of this program's on average (1.0% of their mean size), and 0.04 eV at worst."], "outcome": "In DFT a rough band between a minimum of the reactants and one of the products showed no saddle above both, so the top is the highest minimum on it.", "top_above_the_reactants_eV": {"covered": {"r²SCAN+rVV10": 1.58, "optB88-vdW": 1.85, "RPBE": 2.48}, "clean": {"rev-vdW-DF2": 0.17, "r²SCAN+rVV10": 0.21, "optB88-vdW": 0.18, "RPBE": 0.16}}, "top_above_the_free_molecule_eV": {"covered": {"r²SCAN+rVV10": 1.3, "optB88-vdW": 1.46, "RPBE": 2.66, "signs": "agree"}, "clean": {"rev-vdW-DF2": -1.24, "r²SCAN+rVV10": -1.38, "optB88-vdW": -0.98, "RPBE": -0.28}}, "top_above_the_products_eV": {"covered": {"r²SCAN+rVV10": 0.85, "optB88-vdW": 1.03, "RPBE": 1.02}, "clean": {"rev-vdW-DF2": 0.63, "r²SCAN+rVV10": 0.76, "optB88-vdW": 0.48, "RPBE": 0.51}}, "reaction_energy_eV": {"covered": {"r²SCAN+rVV10": 0.73, "optB88-vdW": 0.82, "RPBE": 1.45, "signs": "agree"}}, "rise_of_the_top_from_the_clean_face_eV": {"r²SCAN+rVV10": 2.68, "optB88-vdW": 2.44, "RPBE": 2.94, "signs": "agree"}, "entrance": {"about": "A rough estimate of what it costs to get through the layer. PET-MAD pressed the molecule through the layer onto the slab and lifted it off in several ways, and DFT relaxed only the highest point of the lowest one or two, with the height of its centre held and springs that keep its bonds from stretching far, which can raise it. A point whose layer then moved by over 0.8 Å is passed over, so the easiest way in may be lower. It lay 2.1 Å from the slab. That is no saddle, it includes any rearranging of the layer, and the factor has no entropy.", "above_the_free_molecule_eV": {"rev-vdW-DF2": 1.28, "r²SCAN+rVV10": 1.38, "optB88-vdW": 1.26, "RPBE": 2.55, "range": "1.29 eV, 80% of their mean size (0.12 eV without RPBE)", "signs": "agree"}, "°C": [200, 300, 400], "log10_Boltzmann_factor": {"rev-vdW-DF2": [-13.6, -11.2, -9.6], "r²SCAN+rVV10": [-14.6, -12.1, -10.3], "optB88-vdW": [-13.4, -11.0, -9.4], "RPBE": [-27.2, -22.5, -19.1], "range": [13.8, 11.5, 9.7], "range_without_RPBE": [1.2, 1.1, 0.9]}}, "rates": {"about": "By transition-state theory, at kT/h over the highest in free energy of the top and the two sides, with no tunnelling, diffusion or count of equivalent paths. Where two fragments meet, a constant is per site, and is to be multiplied by both coverages. The adsorbate's atoms vibrate harmonically on a rigid slab, with imaginary modes and those under 50 cm⁻¹ raised to that, which understates the entropy of what is loosely bound. They leave out the layer's own vibrations and the entropy of its arrangements.", "°C": [200, 300, 400], "forward": {"rev-vdW-DF2_zero_point_change_to_the_top_eV": 0.0, "rev-vdW-DF2_prefactor_over_the_top_at_300_°C_per_s": "3.5e+10", "log10_rate_constant_per_s": {"rev-vdW-DF2": [-5.9, -3.1, -1.1], "r²SCAN+rVV10": [-6.3, -3.4, -1.3], "optB88-vdW": [-9.1, -5.7, -3.3], "RPBE": [-15.8, -11.2, -8.0], "range": [9.9, 8.1, 6.9], "range_without_RPBE": [3.2, 2.6, 2.2]}}, "backward": {"rev-vdW-DF2_zero_point_change_to_the_top_eV": -0.03, "rev-vdW-DF2_prefactor_over_the_top_at_300_°C_per_s": "8.5e+11", "log10_rate_constant_per_s": {"rev-vdW-DF2": [3.7, 5.2, 6.2], "r²SCAN+rVV10": [3.1, 4.7, 5.8], "optB88-vdW": [1.2, 3.1, 4.5], "RPBE": [1.3, 3.2, 4.5], "range_without_RPBE": [2.1, 1.7]}}, "from_the_gas": {"about": "Of an ideal gas that is trapped at every collision, and then either leaves or takes this step, on 15 sites a nm². It assumes a free way to where the path begins, which may be a ready hole in the layer, so the real chance may be orders of magnitude lower, as by the entrance's factor.", "collisions_per_site_and_s_at_10_Pa": [10000.0, 9300.0, 8600.0], "log10_chance_per_collision_if_the_way_in_is_free": {"rev-vdW-DF2": [-18.5, -16.0, -14.2], "r²SCAN+rVV10": [-18.9, -16.3, -14.4], "optB88-vdW": [-20.6, -17.7, -15.6], "RPBE": [-33.3, -28.2, -24.6], "range": [14.8, 12.2, 10.4], "range_without_RPBE": [2.1, 1.7, 1.4]}}}, "in_rev-vdW-DF2": {"apart": {"Si2H6*": "it lies clear of the slab", "H*": "H to 1 Si and 1 Ta", "SiH3SiH2*": "Si to 1 Si"}, "along_the_path": {"before": {"eV_against_the_top_on_the_structures_mesh": 0.0, "parting_Si5–H8_Å": 1.73, "bonded": "Si to 2 Si and 2 Ta; H to 1 Si; H to 1 Ta (×2)"}, "top": {"eV_against_the_top_on_the_structures_mesh": 0.0, "parting_Si5–H8_Å": 1.73, "bonded": "Si to 2 Si and 2 Ta; H to 1 Si; H to 1 Ta (×2)"}, "after": {"eV_against_the_top_on_the_structures_mesh": -0.11, "parting_Si5–H8_Å": 2.4, "bonded": "Si to 2 Si and 2 Ta; H to 1 Si; H to 1 Ta; H to 1 Si and 1 Ta"}}, "at_the_top": {"bonds_to_the_slab_Å": {"Si5–Ta(s)": [2.58, 2.89], "Si5–Si(s)": [2.71, 2.83], "H6–Si(s)": [1.72], "H7–Ta(s)": [1.89], "H8–Ta(s)": [1.9]}, "own_bonds_Å": {"Si1–H2": 1.49, "Si1–H3": 1.49, "Si1–H4": 1.49, "Si1–Si5": 2.37, "Si5–H6": 1.59, "Si5–H7": 1.63, "Si5–H8": 1.73}, "bader_charge_e": -0.39, "bader_charges_e": {"Si1": 2.26, "H2": -0.63, "H3": -0.63, "H4": -0.63, "Si5": 0.98, "H6": -0.7, "H7": -0.58, "H8": -0.47}, "work_function_eV": {"the_layer_alone": 5.46, "with_it": 5.27}, "wavenumbers_cm-1": "85 115 157 183 220 305 359 435 469 522 533 629 828 897 901 928 1169 1311 1434 1548 1686 2161 2182 2196", "to_the_nearest_spectators_Å": ["H6–Cl(l) 2.36", "H7–Cl(l) 2.53", "Si5–Cl(l) 3.07"]}}, "notes": ["Si2H6* is bound differently on the clean face (Si to 1 Si and 2 Ta; H to 1 Ta; Si to 1 Si and 1 Ta; H to 1 Si), so the two faces' values are of unlike states.", "On the clean face, the saddle's mode hardly changes the reacting Si–H distance, so it's mainly another motion, such as a turn, a slide or an approach to the slab.", "In RPBE the reactant lies above the free molecule at this structure, so barriers and rates from that state mean little there."], "doubts": ["Some of these results are doubtful; see the notes after them."], "notes_on_the_results": {"doubts": ["Si2H6*, with the layer, moves an atom of the slab by about 2.01 Å, so it doesn't simply lie on the face as that was cut.", "On PET-MAD 18 of 112 starts of Si2H6* broke up, so it may split where it reaches the slab, as most of those starts put it in a ready hole in the layer. Its state is only the lowest that stayed whole.", "On PET-MAD 13 of 40 starts of Si2H6* on the clean face broke up, so it may split as it lands. Its state is only the lowest that stayed whole.", "H*, with the layer, moves an atom of the slab by about 1.41 Å, so it doesn't simply lie on the face as that was cut.", "SiH3SiH2*, with the layer, moves an atom of the slab by about 1.69 Å, so it doesn't simply lie on the face as that was cut.", "The top, with the layer, moves an atom of the slab by about 1.64 Å, so it doesn't simply lie on the face as that was cut.", "The layer itself may not last. In rev-vdW-DF2 a structure of it in which one of the slab's atoms left its site lay 0.32 eV lower, and was set aside."]}, "run_times": ["a search for a fragment's layers with the learned potential PET-MAD (108 atoms): 3,490 s on 16 vCPUs (AMD EPYC).", "anneals by molecular dynamics, and relaxations with a learned potential, and not DFT (101 atoms): 125 s on one shared H100.", "relaxations with a learned potential, and not DFT (101 atoms): 1 s on one shared H100.", "rev-vdW-DF2 relaxation of a slab in our DFT code, 5 runs (101 atoms): 120 to 214 s each on 16 vCPUs (AMD EPYC, Intel Xeon).", "rev-vdW-DF2 single point on a slab in our DFT code, with a search for lower electronic states, 4 runs (101 to 109 atoms): 53 to 532 s each on 16 vCPUs (AMD EPYC).", "a search for a fragment's poses with the learned potential PET-MAD (95 atoms): 487 s on 16 vCPUs (AMD EPYC).", "a search for a step's saddles with the learned potential PET-MAD, 2 runs (95 to 109 atoms): 728 to 1,517 s each on 16 vCPUs (AMD EPYC).", "a search for a fragment's poses among spectators with the learned potential PET-MAD (109 atoms): 1,953 s on 16 vCPUs (AMD EPYC).", "rev-vdW-DF2 search for a saddle and its ends in our DFT code, with the learned potential PET-MAD choosing the steps (109 atoms): 1,924 s on 16 vCPUs (Intel Xeon).", "r²SCAN+rVV10 single point on a slab in our DFT code, with a search for lower electronic states, 2 runs (101 to 109 atoms): 229 to 284 s each on 16 vCPUs (AMD EPYC).", "optB88-vdW single point on a slab in our DFT code, with a search for lower electronic states, 2 runs (101 to 109 atoms): 117 to 136 s each on 16 vCPUs (AMD EPYC).", "RPBE single point on a slab in our DFT code, with a search for lower electronic states, 2 runs (101 to 109 atoms): 97 to 150 s each on 16 vCPUs (AMD EPYC, Intel Xeon).", "rev-vdW-DF2 force constants of an adsorbate by finite differences in our DFT code, 2 runs (109 atoms): 993 to 1,830 s each on 16 vCPUs (Intel Xeon)."]}